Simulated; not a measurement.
{"series": "Wet etching of TaO(OH)₂–OTaO(OH)₂, with 1 further water molecule", "what_changes": "the etchant", "about": "These values are gathered from the members' own records, and the series may have further members that aren't given here. A pair of members is compared in the methods that have both. The methods disagree on it if two put it in opposite orders, each by more than any stated margin, and it's otherwise too close to tell if one is within that margin. Signs are counted likewise. A percentage is null where the mean size is within the margin. Agreement between methods doesn't show that they're right.", "quantities": [{"quantity": "the free-energy barrier at 25 °C, in kJ/mol, as the largest rise from the separate reactants, their complex or an intermediate", "methods_and_checks": ["Each cluster is a free molecule, whose name gives the bond that breaks after a dash, or as atoms 1 and 2 of its SMILES, and one step's rate isn't a film's etch rate. The functionals' values are def2-TZVPD single points by PySCF 2.15.1, in SMD water unless another continuum is named, on B3LYP-D4's structures, which a learned potential proposed, and with B3LYP-D4's vibrations. Any CCSD(T) is Psi4 1.11's DLPNO, with MP2's correction to the basis limit and ωB97M-V's solvation. The separate reactants are the cluster alone, and the etchant with its waters, each at 1 mol/L but for water, which is pure. Every method's barrier is along the path whose top is the lowest found by ωB97M-V, though it may start from a minimum beside that path, and every method's highest free energy is on that same path, which needn't be the lowest by the other methods. These calculations missed their check against measurements. ωB97M-V's barriers are 13 kJ/mol (17%) off on average for molecules in water, and order 49 of 53 clearly different pairs rightly, but its differences are about as far off as the measured ones are large. Against films' etch rates it's 27 kJ/mol (30%) off for Si, Ge and their compounds, and 44 (54%) too low for metals' oxides. It orders only 24 of 35 clear pairs of films rightly, and wrongly makes nitride faster than silica in dilute HF, and Ge slower than Si in H₂O₂.", "A metal starts with at most four neighbours here, fewer than it has in many solids, and so may react far more easily than its film. Its levels include its uptake of water, which is taken to be fast, so they aren't like for like with a nonmetal's. It can take up only the case's own few waters, which it shares with any second metal, so it may still have too few.", {"for": ["OH⁻", "H₃O⁺ (hydrolysis)", "F⁻", "HF₂⁻"], "about": "The continuum alone hydrates a small ion too weakly, so with few waters the separate reactants lie too high, by tens of kJ/mol where there are none, and the levels above them are too low. The barrier can still be much higher, with so little water to carry a proton or hydrate the group that leaves."}, {"for": ["OH⁻", "H₃O⁺ (hydrolysis)"], "about": "Water's own path also runs in such a bath, so a barrier above water's doesn't mean that this etchant slows the step."}], "members": [{"member": "water", "note": "Hydrolysis. Its record lists a doubt.", "ωB97M-V": 58.1, "PBE0-D3(BJ)": 46.6, "r²SCAN-D4": 54.3, "LC-ωPBE-D3(BJ)": 58.0, "ωB97M-V in C-PCM": 91.3}, {"member": "OH⁻", "note": "Hydrolysis.", "ωB97M-V": 48.2, "PBE0-D3(BJ)": 39.4, "r²SCAN-D4": 43.1, "LC-ωPBE-D3(BJ)": 49.1, "ωB97M-V in C-PCM": 67.8}, {"member": "H₃O⁺ (hydrolysis)", "note": "Hydrolysis. Its record lists a doubt.", "ωB97M-V": 58.2, "PBE0-D3(BJ)": 46.3, "r²SCAN-D4": 53.2, "LC-ωPBE-D3(BJ)": 59.9, "ωB97M-V in C-PCM": 119.2}, {"member": "HF", "note": "Binding first.", "ωB97M-V": 58.3, "PBE0-D3(BJ)": 52.8, "r²SCAN-D4": 54.3, "LC-ωPBE-D3(BJ)": 58.5, "ωB97M-V in C-PCM": 78.8}, {"member": "F⁻", "note": "Binding first.", "ωB97M-V": 46.9, "PBE0-D3(BJ)": 43.1, "r²SCAN-D4": 43.8, "LC-ωPBE-D3(BJ)": 48.1, "ωB97M-V in C-PCM": 64.5}, {"member": "HF₂⁻", "note": "Binding first.", "ωB97M-V": 60.5, "PBE0-D3(BJ)": 53.0, "r²SCAN-D4": 58.1, "LC-ωPBE-D3(BJ)": 63.0, "ωB97M-V in C-PCM": 77.8}, {"member": "H₃PO₄", "note": "Binding first.", "ωB97M-V": 64.4, "PBE0-D3(BJ)": 57.3, "r²SCAN-D4": 59.9, "LC-ωPBE-D3(BJ)": 65.4, "ωB97M-V in C-PCM": 79.4}], "agreement": {"margin": 4.0, "all methods": {"on_each_member's_sign": {"agree": 7, "disagree": 0}, "on_each_pair's_order": {"agree": 8, "disagree": 6, "too_close_to_tell": 7}}, "PBE0-D3(BJ) against ωB97M-V": {"on_each_member's_sign": {"agree": 7, "disagree": 0}, "on_each_pair's_order": {"agree": 11, "disagree": 0, "too_close_to_tell": 10}, "mean_difference": -8.01, "mean_absolute_difference_as_percent_of_the_mean_size": 14.2, "mean_absolute_difference_in_changes_between_members_as_percent_of_their_mean_size": 49.2}, "r²SCAN-D4 against ωB97M-V": {"on_each_member's_sign": {"agree": 7, "disagree": 0}, "on_each_pair's_order": {"agree": 13, "disagree": 0, "too_close_to_tell": 8}, "mean_difference": -3.99, "mean_absolute_difference_as_percent_of_the_mean_size": 7.1, "mean_absolute_difference_in_changes_between_members_as_percent_of_their_mean_size": 16.3}, "LC-ωPBE-D3(BJ) against ωB97M-V": {"on_each_member's_sign": {"agree": 7, "disagree": 0}, "on_each_pair's_order": {"agree": 13, "disagree": 0, "too_close_to_tell": 8}, "mean_difference": 1.06, "mean_absolute_difference_as_percent_of_the_mean_size": 1.9, "mean_absolute_difference_in_changes_between_members_as_percent_of_their_mean_size": 14.4}, "ωB97M-V in C-PCM against ωB97M-V": {"on_each_member's_sign": {"agree": 7, "disagree": 0}, "on_each_pair's_order": {"agree": 10, "disagree": 2, "too_close_to_tell": 9}, "mean_difference": 26.3, "mean_absolute_difference_as_percent_of_the_mean_size": 46.7, "mean_absolute_difference_in_changes_between_members_as_percent_of_their_mean_size": 223.4}}}, {"quantity": "the path's highest free energy above the separate reactants at 25 °C, in kJ/mol", "methods_and_checks": ["Each cluster is a free molecule, whose name gives the bond that breaks after a dash, or as atoms 1 and 2 of its SMILES, and one step's rate isn't a film's etch rate. The functionals' values are def2-TZVPD single points by PySCF 2.15.1, in SMD water unless another continuum is named, on B3LYP-D4's structures, which a learned potential proposed, and with B3LYP-D4's vibrations. Any CCSD(T) is Psi4 1.11's DLPNO, with MP2's correction to the basis limit and ωB97M-V's solvation. The separate reactants are the cluster alone, and the etchant with its waters, each at 1 mol/L but for water, which is pure. Every method's barrier is along the path whose top is the lowest found by ωB97M-V, though it may start from a minimum beside that path, and every method's highest free energy is on that same path, which needn't be the lowest by the other methods. These calculations missed their check against measurements. ωB97M-V's barriers are 13 kJ/mol (17%) off on average for molecules in water, and order 49 of 53 clearly different pairs rightly, but its differences are about as far off as the measured ones are large. Against films' etch rates it's 27 kJ/mol (30%) off for Si, Ge and their compounds, and 44 (54%) too low for metals' oxides. It orders only 24 of 35 clear pairs of films rightly, and wrongly makes nitride faster than silica in dilute HF, and Ge slower than Si in H₂O₂.", "A metal starts with at most four neighbours here, fewer than it has in many solids, and so may react far more easily than its film. Its levels include its uptake of water, which is taken to be fast, so they aren't like for like with a nonmetal's. It can take up only the case's own few waters, which it shares with any second metal, so it may still have too few.", {"for": ["OH⁻", "H₃O⁺ (hydrolysis)", "F⁻", "HF₂⁻"], "about": "The continuum alone hydrates a small ion too weakly, so with few waters the separate reactants lie too high, by tens of kJ/mol where there are none, and the levels above them are too low. The barrier can still be much higher, with so little water to carry a proton or hydrate the group that leaves."}, {"for": ["OH⁻", "H₃O⁺ (hydrolysis)"], "about": "Water's own path also runs in such a bath, so a barrier above water's doesn't mean that this etchant slows the step."}], "members": [{"member": "water", "ωB97M-V": 17.8, "PBE0-D3(BJ)": 17.4, "r²SCAN-D4": 10.7, "LC-ωPBE-D3(BJ)": 18.8, "ωB97M-V in C-PCM": 24.3}, {"member": "OH⁻", "ωB97M-V": -69.1, "PBE0-D3(BJ)": -63.9, "r²SCAN-D4": -74.8, "LC-ωPBE-D3(BJ)": -64.5, "ωB97M-V in C-PCM": -106.8}, {"member": "H₃O⁺ (hydrolysis)", "ωB97M-V": -0.6, "PBE0-D3(BJ)": 4.2, "r²SCAN-D4": 4.3, "LC-ωPBE-D3(BJ)": 0.6, "ωB97M-V in C-PCM": 19.9}, {"member": "HF", "ωB97M-V": 1.3, "PBE0-D3(BJ)": 6.9, "r²SCAN-D4": -3.2, "LC-ωPBE-D3(BJ)": 2.0, "ωB97M-V in C-PCM": -18.4}, {"member": "F⁻", "ωB97M-V": -42.0, "PBE0-D3(BJ)": -39.9, "r²SCAN-D4": -52.1, "LC-ωPBE-D3(BJ)": -39.4, "ωB97M-V in C-PCM": -61.9}, {"member": "HF₂⁻", "ωB97M-V": -11.4, "PBE0-D3(BJ)": -6.8, "r²SCAN-D4": -18.5, "LC-ωPBE-D3(BJ)": -7.0, "ωB97M-V in C-PCM": -30.1}, {"member": "H₃PO₄", "ωB97M-V": -31.7, "PBE0-D3(BJ)": -25.8, "r²SCAN-D4": -35.7, "LC-ωPBE-D3(BJ)": -34.8, "ωB97M-V in C-PCM": -44.7}], "agreement": {"margin": 4.0, "all methods": {"on_each_member's_sign": {"agree": 5, "disagree": 1, "too_close_to_tell": 1}, "on_each_pair's_order": {"agree": 20, "disagree": 0, "too_close_to_tell": 1}}, "PBE0-D3(BJ) against ωB97M-V": {"on_each_member's_sign": {"agree": 5, "disagree": 0, "too_close_to_tell": 2}, "on_each_pair's_order": {"agree": 20, "disagree": 0, "too_close_to_tell": 1}, "mean_difference": 3.97, "mean_absolute_difference_as_percent_of_the_mean_size": 16.4, "mean_absolute_difference_in_changes_between_members_as_percent_of_their_mean_size": 7.0}, "r²SCAN-D4 against ωB97M-V": {"on_each_member's_sign": {"agree": 5, "disagree": 0, "too_close_to_tell": 2}, "on_each_pair's_order": {"agree": 20, "disagree": 0, "too_close_to_tell": 1}, "mean_difference": -4.8, "mean_absolute_difference_as_percent_of_the_mean_size": 25.0, "mean_absolute_difference_in_changes_between_members_as_percent_of_their_mean_size": 14.2}, "LC-ωPBE-D3(BJ) against ωB97M-V": {"on_each_member's_sign": {"agree": 5, "disagree": 0, "too_close_to_tell": 2}, "on_each_pair's_order": {"agree": 20, "disagree": 0, "too_close_to_tell": 1}, "mean_difference": 1.63, "mean_absolute_difference_as_percent_of_the_mean_size": 10.1, "mean_absolute_difference_in_changes_between_members_as_percent_of_their_mean_size": 8.5}, "ωB97M-V in C-PCM against ωB97M-V": {"on_each_member's_sign": {"agree": 5, "disagree": 0, "too_close_to_tell": 2}, "on_each_pair's_order": {"agree": 20, "disagree": 0, "too_close_to_tell": 1}, "mean_difference": -11.7, "mean_absolute_difference_as_percent_of_the_mean_size": 78.2, "mean_absolute_difference_in_changes_between_members_as_percent_of_their_mean_size": 61.9}}}, {"quantity": "the free energy of the whole reaction with the neutral reagent, between separate molecules with no explicit water at 25 °C, in kJ/mol", "methods_and_checks": ["Each cluster is a free molecule, whose name gives the bond that breaks after a dash, or as atoms 1 and 2 of its SMILES, and one step's rate isn't a film's etch rate. The functionals' values are def2-TZVPD single points by PySCF 2.15.1, in SMD water unless another continuum is named, on B3LYP-D4's structures, which a learned potential proposed, and with B3LYP-D4's vibrations. Any CCSD(T) is Psi4 1.11's DLPNO, with MP2's correction to the basis limit and ωB97M-V's solvation. The separate reactants are the cluster alone, and the etchant with its waters, each at 1 mol/L but for water, which is pure.", "Against eight measured equilibria, ωB97M-V's net reactions are 28 kJ/mol (109%) too favourable for the four in which HF replaces a borate's OH, and 6 (47%) off on average for the rest.", {"for": ["HF"], "about": "Against the NBS tables (Wagman et al., J. Phys. Chem. Ref. Data 11, Suppl. 2, 1982), ωB97M-V in SMD hydrates a lone HF 14 kJ/mol (43%) too weakly, and a water 4 kJ/mol (16%) too strongly, which by itself makes the side with HF too high."}], "members": [{"member": "water", "ωB97M-V": 5.1, "PBE0-D3(BJ)": 6.6, "r²SCAN-D4": 5.2, "LC-ωPBE-D3(BJ)": 6.6, "CCSD(T)": 13.6, "ωB97M-V in C-PCM": 5.5}, {"member": "HF", "ωB97M-V": -27.2, "PBE0-D3(BJ)": -24.6, "r²SCAN-D4": -29.8, "LC-ωPBE-D3(BJ)": -27.6, "CCSD(T)": -17.4, "ωB97M-V in C-PCM": -20.1}, {"member": "H₃PO₄", "ωB97M-V": 1.4, "PBE0-D3(BJ)": 2.4, "r²SCAN-D4": 3.5, "LC-ωPBE-D3(BJ)": 0.1, "CCSD(T)": 5.4, "ωB97M-V in C-PCM": 9.5}], "agreement": {"margin": 4.0, "all methods": {"on_each_member's_sign": {"agree": 2, "disagree": 0, "too_close_to_tell": 1}, "on_each_pair's_order": {"agree": 2, "disagree": 0, "too_close_to_tell": 1}}, "PBE0-D3(BJ) against ωB97M-V": {"on_each_member's_sign": {"agree": 2, "disagree": 0, "too_close_to_tell": 1}, "on_each_pair's_order": {"agree": 2, "disagree": 0, "too_close_to_tell": 1}, "mean_difference": 1.7, "mean_absolute_difference_as_percent_of_the_mean_size": 15.1, "mean_absolute_difference_in_changes_between_members_as_percent_of_their_mean_size": 5.0}, "r²SCAN-D4 against ωB97M-V": {"on_each_member's_sign": {"agree": 2, "disagree": 0, "too_close_to_tell": 1}, "on_each_pair's_order": {"agree": 2, "disagree": 0, "too_close_to_tell": 1}, "mean_difference": -0.133, "mean_absolute_difference_as_percent_of_the_mean_size": 14.2, "mean_absolute_difference_in_changes_between_members_as_percent_of_their_mean_size": 14.6}, "LC-ωPBE-D3(BJ) against ωB97M-V": {"on_each_member's_sign": {"agree": 2, "disagree": 0, "too_close_to_tell": 1}, "on_each_pair's_order": {"agree": 2, "disagree": 0, "too_close_to_tell": 1}, "mean_difference": -0.0667, "mean_absolute_difference_as_percent_of_the_mean_size": 9.5, "mean_absolute_difference_in_changes_between_members_as_percent_of_their_mean_size": 8.7}, "CCSD(T) against ωB97M-V": {"on_each_member's_sign": {"agree": 2, "disagree": 0, "too_close_to_tell": 1}, "on_each_pair's_order": {"agree": 2, "disagree": 0, "too_close_to_tell": 1}, "mean_difference": 7.43, "mean_absolute_difference_as_percent_of_the_mean_size": 66.2, "mean_absolute_difference_in_changes_between_members_as_percent_of_their_mean_size": 18.0}, "ωB97M-V in C-PCM against ωB97M-V": {"on_each_member's_sign": {"agree": 2, "disagree": 0, "too_close_to_tell": 1}, "on_each_pair's_order": {"agree": 2, "disagree": 0, "too_close_to_tell": 1}, "mean_difference": 5.2, "mean_absolute_difference_as_percent_of_the_mean_size": 46.3, "mean_absolute_difference_in_changes_between_members_as_percent_of_their_mean_size": 23.8}}}]}